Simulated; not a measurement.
{"formula": "MgAl2O4", "space_group": "Fd-3m", "property": "sound speeds, the Debye temperature, and rough estimates of the thermal conductivity", "method": {"name": "Christoffel's equation for sound, starting from the crystal as relaxed in RPBE", "program": "dft", "run_in": "RPBE", "by_quantity": ["Debye temperature, longitudinal speed of sound, transverse speed of sound: RPBE, from the elastic constants"], "in_general": "The elastic constants, from strained cells in the ground state's own method, give the speeds and the Debye temperature. Cahill's model gives the conductivity of a glass, and Slack's formula a rough one for the crystal, with no scattering calculated and the anharmonicity guessed from Poisson's ratio. In our test on 51 measured crystals, with r²SCAN's elastic constants, Slack's was typically off by a factor of 2.6, either way. The ground state's own program gives the stresses. Our own scripts fit the elastic constants to them, and apply the published formulas."}, "values": {"longitudinal_sound_speed_of_a_polycrystal_in_km/s": 9.37, "shear_sound_speed_of_a_polycrystal_in_km/s": 5.28, "Debye_mean_of_the_sound_speeds_in_km/s": 5.77, "highest_sound_speed_in_any_direction_in_km/s": 10.24, "lowest_sound_speed_in_any_direction_in_km/s": 3.98, "acoustic_impedance_of_a_polycrystal_in_MRayl": 31.7, "Debye_temperature_from_the_elastic_constants_in_K": 799, "least_lattice_thermal_conductivity_at_300_K_by_Cahill's_model_in_W/(m_K)": 1.6, "lattice_thermal_conductivity_at_300_K_by_Slack's_formula_in_W/(m_K)": 16.0}, "structure": {"origin_choice": 2, "cell": {"a": 8.235}, "sites": [["Mg", "8a", 0.125, 0.125, 0.125], ["Al", "16d", 0.5, 0.5, 0.5], ["O", "32e", 0.2636, 0.2636, 0.2636]], "relaxed_in": "RPBE", "starting_structure": "a measured one from the Crystallography Open Database"}, "notes_on_the_results": {"notes": ["Sound, from the elastic constants by the DFT code's RPBE: in a polycrystal 9.37 km/s lengthwise and 5.28 in shear, from a bulk modulus of 172 GPa, a shear modulus of 94.3 GPa and a density of 3.38 g/cm³. Its acoustic impedance is 31.7 MRayl.", "The three waves' speeds in km/s are 8.47, 6.37 and 6.37 along a. Over all directions they range from 3.98 to 10.24.", "Debye temperature: 799 K, from a mean speed of 5.77 km/s, which is over the single crystal's directions and weights the slowest waves most.", "Cahill's model gives 1.60 W/(m K) at 300 K for the conductivity that its lattice would have as a glass, which is roughly the least that it could have.", "Slack's formula gives 16 W/(m K) at 300 K, for 14 atoms in the primitive cell and a Grüneisen parameter of 1.59, which is only guessed from Poisson's ratio, 0.27. No scattering of phonons was calculated."]}, "run_times": {"this_calculation": ["RPBE relaxation in a fixed cell for the elastic constants, 2 runs (14 atoms, 5×5×5 k-mesh, 4 steps): 9 s each on 4 vCPUs (Intel Xeon)."]}}